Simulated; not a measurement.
{"formula": "TiNiIrZn", "space_group": "F-43m", "property": "relaxed structure and formation energy", "method": {"name": "r²SCAN", "program": "dft", "known_error": "On magnetic metals in our tests, it missed measured formation enthalpies by 0.08 eV per atom and volumes by 2% on average. Its competing phases and elements may have used any of our builds. Put on one zero, their energies agreed within 0.13 meV per atom in nine of ten, but about one magnetic run in fifty ended in another state."}, "notes": ["A learned potential took the relaxation's first steps, and DFT finished it. No distortion of lower symmetry was looked for, except any that an order of spins or orbitals brings, so the crystal may be unstable against one.", "The values with spin–orbit coupling rest on a further run, with no atom moved and the spins started along c. All the others leave it out.", "The hull is built from a list of measured and predicted phases of these elements, in the same method. Most of those were relaxed by a learned potential and then loosely by DFT, which in a few left the potential's cell as it was.", "In our tests the cohesive energies of 22 transition metals missed by 0.4 eV per atom on average, and a compound carries its elements' errors in proportion.", "The states at the Fermi level are averaged over about 0.1 eV.", "The formation energy is relative to ω-Ti (lower in r²SCAN than its usual form), ferromagnetic fcc Ni, fcc Ir and hcp Zn."], "caution": "Some of these results are doubtful; see the notes after them.", "structure": {"cell": {"a": 5.981}, "sites": [["Ti", "4a", 0, 0, 0], ["Ni", "4c", 0.25, 0.25, 0.25], ["Ir", "4d", 0.75, 0.75, 0.75], ["Zn", "4b", 0.5, 0.5, 0.5]], "relaxed_in": "r²SCAN", "before_relaxation": {"source": "a calculated one from the Alexandria database", "space_group": "F-43m", "cell": {"a": 6.039}, "sites": [["Ti", "4a", 0, 0, 0], ["Ni", "4c", 0.25, 0.25, 0.25], ["Ir", "4d", 0.75, 0.75, 0.75], ["Zn", "4b", 0.5, 0.5, 0.5]]}}, "values": {"formation_energy_eV_per_atom": -0.588, "energy_above_hull_meV_per_atom": 26, "cohesive_energy_eV_per_atom": 5.07, "band_gap_eV": 0.0, "states_at_fermi_level_per_eV_per_atom": 0.66, "unenhanced_sommerfeld_coefficient_mJ_per_K2_per_mol_of_atoms": 1.56, "density_g_per_cm3": 11.3, "volume_Å3_per_atom": 13.37, "magnetic_order": "ferromagnetic", "kind_of_order_is_decided_in_this_method": false, "net_moment_μB_per_formula_unit": 0.37, "formation_energy_with_spin_orbit_eV_per_atom": -0.579, "band_gap_with_spin_orbit_eV": 0.0, "dimensions_of_bonding": 3, "is_polar": false, "nearest_neighbours_Å": {"Ni–Zn": 2.59, "Ti–Ir": 2.59, "Ti–Ni": 2.59}, "neighbours": {"Ti": "4 Ni at 2.59 Å, 4 Ir at 2.59 Å and 6 Zn at 2.99 Å", "Ni": "4 Ti at 2.59 Å, 4 Zn at 2.59 Å and 6 Ir at 2.99 Å", "Ir": "4 Ti at 2.59 Å, 4 Zn at 2.59 Å and 6 Ni at 2.99 Å", "Zn": "4 Ni at 2.59 Å, 4 Ir at 2.59 Å and 6 Ti at 2.99 Å"}, "lowest_mixture_of_other_formulas": [{"formula": "TiIrZn", "space_group": "P-3m1", "share_of_atoms": 0.375, "formation_energy_eV_per_atom": -0.708, "structure_is_from": "OQMD"}, {"formula": "TiNi3", "space_group": "P6_3/mmc", "share_of_atoms": 0.25, "formation_energy_eV_per_atom": -0.465, "structure_is_from": "the Materials Project"}, {"formula": "TiIr2Zn", "space_group": "Fm-3m", "share_of_atoms": 0.25, "formation_energy_eV_per_atom": -0.801, "structure_is_from": "the Materials Project"}, {"formula": "NiZn", "space_group": "P4/mmm", "share_of_atoms": 0.125, "formation_energy_eV_per_atom": -0.254, "structure_is_from": "the Materials Project"}], "energy_above_that_mixture_meV_per_atom": 26}, "notes_on_the_results": {"notes": ["Another structure of this formula, one from Alexandria in space group I-4m2, lies 26 meV per atom below the crystal. That structure has a formation energy of −0.613 eV per atom and 13.3 Å³ per atom, and is listed with 4 atoms in its primitive cell. On its own mesh of k-points, that structure's gap is zero in r²SCAN.", "The magnetic order is undecided, since the lowest states are too close to rank with confidence. DFT often gives a metal weak moments that the real one lacks, so this one's may not be real.", "Its states at the Fermi level have no value with spin–orbit coupling, since the ground state and the further runs with it and without it don't all have the same net moment, which may or may not be the coupling's doing."]}, "run_times": {"relaxation_and_ground_state": ["The learned potential PET-OMat, first guess at the structure, which DFT may not use (4 atoms): 9 s on 4 vCPUs (AMD EPYC).", "r²SCAN single point, 7 runs: from 5 s (4 atoms, 9×9×9 k-mesh, light settings) to 24 s (8 atoms, 432 k-points, spin-polarised, light settings) on 4 vCPUs (AMD EPYC), summing to 73 s.", "r²SCAN relaxation, 2 runs (4 atoms, 5 steps): 10 s (9×9×9 k-mesh, spin-polarised) and 15 s (16×16×16 k-mesh) on 4 vCPUs (AMD EPYC).", "r²SCAN relaxation (4 atoms, 16×16×16 k-mesh, spin-polarised, 4 steps): 12 s on 16 vCPUs (AMD EPYC).", "r²SCAN single point with band energies (4 atoms, 16×16×16 k-mesh, bands at 145 k-points, spin-polarised): 26 s on 4 vCPUs (AMD EPYC).", "r²SCAN single point with density of states, 2 runs (4 atoms, 14×14×14 k-mesh, spin-polarised): 24 to 31 s each on 4 vCPUs (AMD EPYC).", "r²SCAN+SOC single point with density of states (4 atoms, 14×14×14 k-mesh): 58 s on 16 vCPUs (AMD EPYC).", "Together these used 31 vCPU-minutes."]}}